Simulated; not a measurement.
{"formula": "BaMg2AgAu", "space_group": "I4mm", "property": "Mössbauer parameters", "of": {"nucleus": "197Au"}, "method": {"name": "r²SCAN", "program": "dft", "known_error": "Those of linear gold(I) were 11 to 38% too small, and those of square-planar gold(III) up to 1.9 mm/s off, most of all where the measured one is near zero."}, "notes": ["Spin–orbit coupling is left out, which can move the gradients at and beside Au. In our tests it moved some heavy elements' by next to nothing, and Bi's in Bi₂Se₃ by over half.", "The line was fitted to shifts from −1.47 to +2.45 mm/s, so one outside that range may be further off."], "structure": {"cell": {"a": 4.506, "c": 12.744}, "sites": [["Ba", "2a", 0, 0, 0], ["Mg", "4b", 0, 0.5, 0.2445], ["Ag", "2a", 0, 0, 0.3829], ["Au", "2a", 0, 0, 0.6168]], "relaxed_in": "r²SCAN", "starting_structure": "a calculated one from the Open Quantum Materials Database"}, "values": {"sites": {"Au": {"isomer_shift_mm_per_s": null, "quadrupole_splitting_mm_per_s": -1.28, "Vzz_1e21_V_per_m2": -12.1, "asymmetry": 0, "Vzz_axis": "along c (towards a neighbouring Ag)"}}}, "ground_state": {"method": "r²SCAN", "program": "dft", "energy_above_hull_meV_per_atom": 20, "magnetic_order": "none"}, "notes_on_the_results": {"notes": ["The parameters are for atoms at rest. Velocities are for the γ ray of 77.3 keV. The splitting has the sign of eQVzz, for the ground level's tabulated quadrupole moment Q of +547 mb (Stone, IAEA, INDC(NDS)-0833, 2021).", "At Au the isomer shift comes out as +6.18 mm/s.", "By Löwdin's projections in the DFT code, Au's d orbitals hold 9.79 electrons, and dxy + dx²−y² − (dxz + dyz)/2 − dz² is 0.00, with z along the axis of Vzz. These counts move charge from anions to cations, so they compare only between sites with like neighbours, and to about 0.03 electron. A positive imbalance makes Vzz more positive, but uneven p orbitals, which aren't counted, often outweigh it.", "The isomer shift is against a source in Pt, from the density at the nucleus by a straight line that is fitted to the measured shifts of 12 sites. It misses those by nearly a fifth of their range, so the shift isn't given as a value."]}, "run_times": {"this_property": ["r²SCAN single point with electric field gradients (5 atoms, 3,087 k-points): 40 s on 4 vCPUs (Intel Xeon).", "r²SCAN single point with electric field gradients on a coarser k-mesh as a check (5 atoms, 1,600 k-points): 26 s on 4 vCPUs (Intel Xeon).", "r²SCAN single point (5 atoms, 800 k-points): 19 s on 4 vCPUs (AMD EPYC).", "Together these used 5.7 vCPU-minutes."]}}